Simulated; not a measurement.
{"formula": "Ca2Ir3AuGa4", "space_group": "P-4m2", "property": "Mössbauer parameters", "of": {"nucleus": "193Ir"}, "method": {"name": "r²SCAN", "program": "dft", "known_error": "These runs use's own PAW data, which differ from the ground state's."}, "notes": ["Spin–orbit coupling is left out, which can move the gradients at and beside Ir and Au. In our tests it moved some heavy elements' by next to nothing, and Bi's in Bi₂Se₃ by over half."], "values": {"sites": {"Ir1": {"isomer_shift_mm_per_s": -0.49, "quadrupole_splitting_mm_per_s": 0.91, "Vzz_1e21_V_per_m2": 5.92, "asymmetry": 0, "Vzz_axis": "along c"}, "Ir2": {"isomer_shift_mm_per_s": 1.14, "quadrupole_splitting_mm_per_s": -2.19, "Vzz_1e21_V_per_m2": -14.2, "asymmetry": 0.02, "Vzz_axis": "along c (towards a neighbouring Ga)"}}, "mean_isomer_shift_mm_per_s": 0.6}, "structure": {"cell": {"a": 4.151, "c": 10.687}, "sites": [["Ca", "2g", 0, 0.5, 0.2571], ["Ir", "1a", 0, 0, 0], ["Ir", "2g", 0, 0.5, 0.6326], ["Au", "1b", 0.5, 0.5, 0], ["Ga", "1c", 0.5, 0.5, 0.5], ["Ga", "1d", 0, 0, 0.5], ["Ga", "2g", 0, 0.5, 0.8619]], "relaxed_in": "r²SCAN", "starting_structure": "a calculated one from the Alexandria database"}, "ground_state": {"method": "r²SCAN", "program": "dft", "energy_above_hull_meV_per_atom": 29, "magnetic_order": "none"}, "notes_on_the_results": {"notes": ["The parameters are for atoms at rest. Velocities are for the γ ray of 73 keV. The splitting has the sign of eQVzz, for the ground level's tabulated quadrupole moment Q of +751 mb (Stone, IAEA, INDC(NDS)-0833, 2021). A site's number counts its element's sites in the structure's order.", "By Löwdin's projections in the DFT code, Ir1's d orbitals hold 8.18 electrons, and dxy + dx²−y² − (dxz + dyz)/2 − dz² is −0.12, with z along the axis of Vzz; Ir2's d orbitals hold 8.24 electrons, and dxy + dx²−y² − (dxz + dyz)/2 − dz² is +0.10, with z along the axis of Vzz. These counts move charge from anions to cations, so they compare only between sites with like neighbours, and to about 0.03 electron. A positive imbalance makes Vzz more positive, but uneven p orbitals, which aren't counted, often outweigh it.", "The isomer shift is against Ir metal, from the density at the nucleus by a straight line that is fitted to the measured shifts of 7 sites. So few sites make the known error itself unsure, and five of them are complex ions, which we calculated in salts of our own choice."]}, "run_times": {"this_property": ["r²SCAN single point with electric field gradients (10 atoms, 2,250 k-points): 2.2 min on 4 vCPUs (Intel Xeon).", "r²SCAN single point with electric field gradients on a coarser k-mesh as a check (10 atoms, 968 k-points): 2.3 min on 4 vCPUs (Intel Xeon).", "r²SCAN single point (10 atoms, 486 k-points): 43 s on 4 vCPUs (AMD EPYC).", "Together these used 21 vCPU-minutes."]}}